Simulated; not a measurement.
{"formula": "Sr3LaCr2Mo2O12", "space_group": "Pm", "property": "orbital make-up of the electronic states", "method": {"name": "r²SCAN+U (U = 1 eV on Cr and 2.7 eV on Mo), with Löwdin's projections of the states", "program": "our DFT code", "known_error": "In our tests on eleven compounds of Cr to Ni, VASP's U, which acts on other orbitals than our DFT code's, gave the d states 1 to 9 points more of the valence edge, in one made the lowest empty state another band's, and moved the d states' centre up by up to 0.4 eV and the anion's p down by up to 0.6 in the five where those were compared, while another choice of orbitals often changes a share by 10 to 60% of itself."}, "notes": ["Our DFT code projects the states on free atoms' orbitals, made orthogonal by Löwdin's method, and our own script averages over energy, so counts and shares are approximate.", "A shell's centre is the mean energy of the middle 80% of its filled states, over all its element's atoms, and its marks are the means around their 10% and 90% points. Its count includes its share of the bonds, so a formally empty shell has one too.", "What a shell has below the lowest energy that is counted, as in the 2s bands of N, O and F, is left out, so its count can be short.", "Energies are from the valence-band top, and states are counted down to −12 eV. A shell may have gaps between its marks, so its centre is a mean and needn't be a level. Weight in a distant band can pull a mark far out, and the centre too.", "The U lowers the filled states of the shell that it acts on and raises the empty ones, so these figures depend on its size.", "The shares of the highest filled and the lowest empty state are means over any states that are degenerate with them. Those within 0.3 eV can differ, since a flatter band nearby can outweigh that state.", "The rest of the states lies in shells that aren't named, such as most elements' outer s, or in no orbital, as between the atoms. Most metals' empty p shells aren't projected on, so their neighbours' counts and shares take in part of that weight.", "The empty d shell of Sr is projected on for the shares, and not for the counts.", "The d shells of Sr and La are wide enough to take in part of the neighbours' states, so their weight in the filled states can be too high.", "The f shell of La is empty in the free atom, so its count is mixed in from other states, and its weight in the filled states depends much on the projection.", "The remaining notes are on the crystal's structure and ground state.", "The gap in r²SCAN+U may be too narrow, but a U on Mo or W can also open a gap in a crystal that is really a metal.", "r²SCAN+U can choose the wrong magnetic order, or give one to a crystal that really has none."], "caution": "The crystal's structure or ground state is in some doubt; see the notes after the results.", "structure": {"cell": {"a": 5.616, "b": 5.566, "c": 7.787, "beta": 90.37}, "sites": [["Sr", "1a", 0, 0, 0], ["Sr", "1a", 0.0051, 0, 0.497], ["Sr", "1b", 0.4949, 0.5, 0.499], ["La", "1b", 0.5036, 0.5, 0.0006], ["Cr", "1a", 0.5002, 0, 0.2483], ["Cr", "1b", 1.0001, 0.5, 0.7491], ["Mo", "1a", 0.4987, 0, 0.7469], ["Mo", "1b", 1.0013, 0.5, 0.2511], ["O", "1a", 0.4535, 0, 0.994], ["O", "1a", 0.5491, 0, 0.5062], ["O", "1b", 0.0713, 0.5, 0.9954], ["O", "1b", 0.9412, 0.5, 0.5038], ["O", "2c", 0.251, 0.2509, 0.7239], ["O", "2c", 0.2564, 0.249, 0.2719], ["O", "2c", 0.7419, 0.2516, 0.2174], ["O", "2c", 0.7448, 0.2557, 0.7851]], "relaxed_in": "r²SCAN+U (U = 1 eV on Cr and 2.7 eV on Mo)", "starting_structure": "a calculated one from the Materials Project"}, "values": {"filled_shells": {"La 5d": {"electrons_per_atom": 1.1, "centre_eV": -4.49, "lower_mark_eV": -6.3, "upper_mark_eV": -2.1}, "La 4f": {"electrons_per_atom": 0.2, "centre_eV": -3.45, "lower_mark_eV": -5.6, "upper_mark_eV": -1.3}, "Cr 3d": {"electrons_per_atom": 4.1, "centre_eV": -3.22, "lower_mark_eV": -6.0, "upper_mark_eV": -1.0}, "Mo 4d": {"electrons_per_atom": 3.7, "centre_eV": -4.8, "lower_mark_eV": -6.7, "upper_mark_eV": -0.4}, "O 2p": {"electrons_per_atom": 5.0, "centre_eV": -4.12, "lower_mark_eV": -6.3, "upper_mark_eV": -2.2}}, "shares_within_0.3_eV_of_the_valence_band_top_percent": {"Mo 4d": 49, "O 2p": 41, "Cr 3d": 3, "Sr 4d": 2, "La 5d": 1, "La 4f": 1, "the rest": 2}, "shares_within_0.3_eV_of_the_conduction_band_bottom_percent": {"Mo 4d": 62, "O 2p": 17, "Cr 3d": 15, "Sr 4d": 2, "La 5d": 1, "the rest": 2}, "shares_of_the_highest_filled_state_percent": {"O 2p": 50, "Mo 4d": 45, "Sr 4d": 1, "La 5d": 1, "La 4f": 1, "the rest": 2}, "shares_of_the_lowest_empty_state_percent": {"Mo 4d": 63, "Cr 3d": 19, "O 2p": 12, "Sr 4d": 2, "La 5d": 1, "the rest": 2}, "other_spins_edge_below_the_valence_band_top_eV": 0.8, "other_spins_edge_above_the_conduction_band_bottom_eV": 0.95, "top_and_bottom_have_opposite_spins": false}, "ground_state": {"method": "r²SCAN+U", "program": "our DFT code", "energy_above_hull_meV_per_atom": 15, "magnetic_order": "ferrimagnetic"}, "notes_on_the_results": {"notes": ["The remaining notes are on the crystal's structure and ground state.", "The electrons with a U may settle in several states, and this is the lowest that a search found in this cell."]}, "run_times": {"this_property": ["Our DFT code, r²SCAN+U single point with density of states, 2 runs (20 atoms, 120 k-points, 700-point k-mesh for the density of states, spin-polarised): 3.0 to 3.2 min each on 16 vCPUs (AMD EPYC).", "Of these, the runs added for the analysis of the shells (methods run: r²SCAN+U) used 52 vCPU-minutes.", "Of these, the runs added for the analysis of the band edges (methods run: r²SCAN+U) used 49 vCPU-minutes.", "A calculation may also rest on runs that weren't added for it."]}}